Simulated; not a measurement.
{"material": "amorphous Zr₆₄Lu₁₈La₁₃Hf₅ oxide", "family": "amorphous high-κ oxides", "design": {"base": "Zr", "second": "Lu", "second_percent": 18, "third": "Hf", "third_percent": 5, "fourth": "La", "fourth_percent": 13, "nitrogen": 0}, "nominal_atomic_percent": {"Hf": 1.76, "La": 4.57, "Lu": 6.33, "O": 64.85, "Zr": 22.5}, "method": "One cell of this glass, which learned potentials quenched from the melt and DFT then relaxed. One cell's values scatter about the glass's. Springs kept the hot anions from pairing. So fast a quench leaves more disorder than a real glass has, and the composition may really crystallise or unmix. VASP then calculated the cells in r²SCAN+rVV10 at one k-point, without spin. A cell counts as relaxed if no force is over 0.15 eV/Å. A learned potential proposes how the ions follow a strain or a field, and directions in which it slides are pinned. That can leave one cell's modulus a fifth too high. The moduli are Voigt's averages, an upper bound. Neighbours are counted within 1.32 times the cation's usual distance to its three nearest anions, and their means are over the cations. The mean bond length averages each kind of bond's median. The formation energy is from the elements' crystals and molecules, whose runs had their own cutoff and k-meshes, with no correction. The electrons' responses are plain r²SCAN's. The spectrum is of independent electrons on a finer mesh, with the empty bands raised by HSE06's shift. Tauc's line is fitted where α is 30,000 to 200,000 per cm, and no gap is given where it ends well below the cells' lowest transitions. The index is at 633 nm, from ε∞ in a finite field, with that spectrum's dispersion.", "check_against_measurements": {"summary": "Against measurements on dense films and bulk glasses of oxides and oxynitrides, this method's mean error, and its root-mean-square error in a change, were: density 1% low and 5% (45 cases); Young's modulus 18% low and 21% (29 cases); index 1% high and 3% (34 cases); dielectric constant κ 3% low and 37% (76 cases); Tauc gap 13% low and 23% (31 cases, and 1 with no value). Over amorphous materials of all sorts, they were 1% high and 2% for 50 bond lengths, and 1% high and 13% for 53 coordination numbers. No formation energy or thermal conductivity was compared.", "properties": {"density": {"bar": "met", "least_change_taken_as_resolved": "12%"}, "Young's modulus": {"bar": "missed, with an error in a change of 21% (23% among films), against a bar of 11% and 64% for predicting no change", "least_change_taken_as_resolved": "26%"}, "refractive index": {"bar": "missed, with an error in a change of 4.1% among films, against a bar of 3.5% and 19% for predicting no change", "least_change_taken_as_resolved": "7%"}, "dielectric constant κ": {"bar": "missed, with an error in a change of 37% (45% among films), against a bar of 15% and 90% for predicting no change", "least_change_taken_as_resolved": "57%"}, "Tauc gap": {"bar": "missed, with an error in a change of 23%, against a bar of 9% and 39% for predicting no change", "least_change_taken_as_resolved": "26%"}, "mean bond length": {"bar": "missed, with an error in a change of 2.7% among films, against a bar of 2% and 22% for predicting no change", "least_change_taken_as_resolved": "4%"}, "mean coordination number": {"bar": "missed, with an error in a change of 13% (15% among films), against a bar of 10% and 69% for predicting no change", "least_change_taken_as_resolved": "17%"}}}, "known_limit": "In the comparison with measurements, five of nine films with much La or Zr had a calculated κ of 1.6 to 1.8 times the measured one, though two of LaLuO₃ had a third too little. So a rise in κ that comes from adding either may not be real.", "atoms_in_the_cell": {"Hf": 1, "La": 5, "Lu": 7, "O": 66, "Zr": 23}, "density_g_per_cm3": 6.437, "youngs_modulus_gpa": 119.732, "mean_coordination": 6.417, "mean_bond_length_angstrom": 2.206, "formation_energy_ev_per_atom": -3.694, "static_dielectric_constant": 22.325, "refractive_index": 2.134, "tauc_gap_ev": 5.132, "bulk_modulus_gpa": 104.125, "shear_modulus_gpa": 45.757, "electronic_dielectric_constant": 4.404, "hse06_gap_between_levels_at_gamma_ev": 5.004, "failures": [], "structure_from_the_learned_potential": {"cubic_cell_side_angstrom": 11.089, "positions_angstrom": {"Hf": [[3.548, 4.932, 4.467]], "La": [[7.019, 9.09, 1.24], [8.713, 6.124, 1.472], [0.736, 9.904, 5.781], [0.998, 4.284, 1.422], [0.841, 7.779, 0.564]], "Lu": [[3.235, 8.441, 3.627], [8.373, 1.844, 1.002], [6.49, 8.04, 9.132], [3.058, 7.429, 7.831], [2.931, 2.073, 9.955], [6.486, 6.288, 4.532], [10.53, 7.363, 8.134]], "O": [[2.203, 0.191, 7.575], [10.63, 10.82, 7.964], [5.13, 8.56, 11.048], [5.389, 4.331, 3.579], [5.223, 1.752, 7.625], [10.438, 2.701, 0.342], [5.262, 9.349, 3.83], [9.464, 10.082, 4.898], [9.795, 8.461, 1.644], [8.204, 6.262, 6.003], [1.958, 0.643, 4.877], [8.264, 10.97, 2.159], [10.842, 5.839, 2.763], [9.379, 5.536, 8.437], [10.289, 4.644, 5.647], [3.104, 10.487, 2.575], [5.326, 9.715, 8.088], [1.56, 10.248, 0.191], [7.898, 7.923, 3.768], [1.216, 8.679, 7.612], [6.577, 2.752, 1.863], [4.354, 6.68, 4.134], [0.919, 2.84, 3.405], [2.001, 1.995, 0.93], [1.04, 8.202, 3.949], [1.286, 6.163, 8.083], [7.185, 10.029, 10.007], [7.135, 10.076, 5.813], [3.012, 4.552, 2.586], [7.565, 7.351, 10.903], [1.132, 2.704, 6.42], [7.911, 0.423, 7.876], [0.756, 3.57, 8.972], [9.14, 2.624, 3.092], [8.385, 2.811, 5.615], [3.296, 8.631, 5.924], [9.541, 0.231, 10.84], [4.499, 0.23, 5.393], [3.22, 3.165, 8.128], [3.725, 5.423, 6.858], [4.069, 0.272, 10.058], [0.194, 0.172, 2.42], [6.882, 1.841, 10.3], [5.463, 5.284, 0.711], [2.308, 5.874, 0.114], [6.829, 1.205, 4.317], [4.488, 3.142, 10.893], [6.226, 7.71, 6.251], [6.448, 4.362, 5.826], [10.608, 5.705, 11.046], [1.705, 5.43, 5.209], [10.288, 1.193, 5.853], [8.277, 4.107, 11.083], [3.13, 8.053, 1.462], [4.02, 1.874, 2.944], [10.738, 8.862, 9.755], [6.645, 4.306, 8.479], [8.529, 8.513, 8.015], [3.834, 3.202, 5.55], [7.892, 5.102, 3.374], [10.344, 7.749, 5.98], [5.413, 10.8, 1.41], [0.985, 1.042, 9.596], [9.44, 2.895, 8.203], [2.695, 8.547, 9.789], [4.712, 6.696, 9.177]], "Zr": [[8.424, 4.532, 6.863], [8.226, 0.657, 5.854], [10.028, 4.193, 9.811], [8.281, 8.347, 5.742], [5.263, 0.228, 3.382], [5.171, 9.422, 6.062], [3.706, 9.94, 0.535], [2.089, 1.162, 2.975], [0.262, 0.839, 0.392], [4.106, 6.694, 0.01], [10.462, 2.871, 4.679], [5.068, 3.841, 7.22], [11.07, 1.791, 7.844], [0.098, 6.453, 4.598], [1.41, 10.018, 9.113], [3.205, 1.407, 6.348], [7.234, 3.274, 3.858], [4.644, 3.536, 1.843], [1.84, 4.455, 7.284], [6.42, 3.814, 10.408], [9.757, 9.982, 2.877], [9.062, 10.179, 9.151], [5.989, 0.415, 9.011]]}}, "structure_relaxed_by_dft": {"cubic_cell_side_angstrom": 11.065, "positions_angstrom": {"Hf": [[3.533, 4.943, 4.444]], "La": [[7.005, 9.069, 1.255], [8.708, 6.082, 1.428], [0.736, 9.9, 5.787], [0.984, 4.254, 1.41], [0.834, 7.754, 0.618]], "Lu": [[3.209, 8.461, 3.602], [8.348, 1.822, 1.038], [6.477, 8.017, 9.09], [3.08, 7.426, 7.795], [2.877, 2.085, 9.917], [6.475, 6.301, 4.504], [10.52, 7.34, 8.166]], "O": [[2.145, 0.277, 7.574], [10.593, 10.777, 7.948], [5.123, 8.519, 11.011], [5.381, 4.356, 3.561], [5.214, 1.762, 7.592], [10.409, 2.678, 0.344], [5.271, 9.346, 3.804], [9.44, 10.057, 4.95], [9.754, 8.431, 1.614], [8.197, 6.266, 5.977], [1.977, 0.633, 4.869], [8.236, 10.923, 2.217], [10.854, 5.857, 2.717], [9.377, 5.499, 8.411], [10.278, 4.663, 5.623], [3.113, 10.459, 2.546], [5.284, 9.697, 8.058], [1.546, 10.205, 0.219], [7.923, 7.955, 3.754], [1.228, 8.665, 7.622], [6.535, 2.688, 1.906], [4.336, 6.694, 4.093], [0.922, 2.826, 3.393], [1.972, 1.97, 0.929], [0.976, 8.235, 3.896], [1.305, 6.15, 8.084], [7.148, 10.01, 9.992], [7.113, 10.063, 5.821], [2.998, 4.523, 2.575], [7.55, 7.32, 10.866], [1.125, 2.733, 6.363], [7.879, 0.419, 7.891], [0.794, 3.515, 8.96], [9.122, 2.619, 3.082], [8.4, 2.816, 5.609], [3.263, 8.646, 5.887], [9.482, 0.222, 10.852], [4.509, 0.248, 5.366], [3.224, 3.171, 8.074], [3.721, 5.43, 6.801], [4.003, 0.261, 10.007], [0.173, 0.128, 2.455], [6.841, 1.838, 10.285], [5.466, 5.262, 0.706], [2.305, 5.831, 0.112], [6.826, 1.22, 4.343], [4.464, 3.128, 10.862], [6.2, 7.695, 6.254], [6.45, 4.355, 5.795], [10.595, 5.673, 10.972], [1.689, 5.459, 5.179], [10.285, 1.182, 5.847], [8.256, 4.079, 11.057], [3.128, 8.011, 1.455], [4.003, 1.87, 2.94], [10.726, 8.855, 9.765], [6.661, 4.3, 8.442], [8.508, 8.49, 8.014], [3.835, 3.215, 5.515], [7.889, 5.104, 3.349], [10.337, 7.735, 6.004], [5.407, 10.788, 1.375], [0.935, 1.006, 9.615], [9.449, 2.856, 8.163], [2.724, 8.527, 9.789], [4.716, 6.626, 9.14]], "Zr": [[8.412, 4.531, 6.843], [8.213, 0.664, 5.871], [10.013, 4.131, 9.777], [8.273, 8.342, 5.773], [5.283, 0.263, 3.351], [5.155, 9.422, 6.029], [3.702, 9.91, 0.51], [2.078, 1.144, 2.966], [0.237, 0.799, 0.433], [4.093, 6.661, 0.002], [10.456, 2.865, 4.679], [5.067, 3.862, 7.197], [0.024, 1.757, 7.808], [0.065, 6.452, 4.585], [1.426, 9.998, 9.116], [3.22, 1.433, 6.328], [7.218, 3.278, 3.862], [4.633, 3.526, 1.835], [1.836, 4.459, 7.246], [6.398, 3.815, 10.374], [9.719, 9.89, 2.928], [9.038, 10.167, 9.157], [5.963, 0.417, 9.002]]}}, "run_times": ["melt and quench on the learned potential PET-MAD-S 1.6 (with VASP's single points, to correct its pressure), 6 runs (97 to 102 atoms): 3,877 to 8,002 s each on 4 vCPUs (AMD EPYC, Intel Xeon).", "r²SCAN+rVV10 relaxation in VASP, 6 runs (97 to 102 atoms): 1,067 to 8,868 s each on 16 vCPUs (AMD EPYC, Intel Xeon).", "r²SCAN response to a field in VASP, 4 runs (97 to 102 atoms): 2,878 to 5,577 s each on 16 vCPUs (AMD EPYC).", "r²SCAN+rVV10 force constants in VASP, 4 runs (97 to 102 atoms): 886 to 1,566 s each on 16 vCPUs (AMD EPYC, Intel Xeon).", "r²SCAN+rVV10 elastic constants in VASP, 6 runs (97 to 102 atoms): 1,548 to 3,014 s each on 16 vCPUs (AMD EPYC).", "HSE06 levels in VASP, 4 runs (97 to 102 atoms): 447 to 1,025 s each on 16 vCPUs (AMD EPYC, Intel Xeon).", "r²SCAN optical spectrum in VASP, 4 runs (97 to 102 atoms): 822 to 1,597 s each on 16 vCPUs (AMD EPYC, Intel Xeon)."]}